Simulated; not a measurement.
{"material": "Fm-3m HoAs(100) on Pm-3m LaCd(100)", "family": "joints between two conductors", "design": {"substrate": "LaCd", "film": "HoAs", "fit": 1}, "method": "One abrupt interface between two stoichiometric slabs in vacuum, at 0 K, with the film strained to the substrate. Indices are on the axes of each space group's standard setting. Each crystal was relaxed beforehand in r²SCAN+rVV10 in VASP. The learned potential PET-MAD ranked its faces and endings, and with D3 chose the arrangement, and but for magnetic metals and some other magnets set the film's thinning and inner displacements and each slab's far face, which DFT holds as they are. r²SCAN+rVV10 in our DFT code (PAW, 480 eV, dipole correction) relaxed up to 6 Å on each side of the interface, and the same atoms of each slab alone, for up to three pairs of endings. The values are those of the pair with the highest work of separation less the cost of its two cuts, which is the potential's less what the bare slabs gain in DFT.", "check_against_measurements": {"summary": "The works were compared with published values for 30 pairs. The 6 pairs of solid elements, whose values rest on estimated surface energies, were 0.27 J/m² off (root mean square), but the 24 of a metal on a carbide, nitride or boride, mostly measured as liquid drops and then raised by 28% (the median by which the solid metals' calculated surface energies exceed their liquids' measured surface tensions), were 1.3 J/m² too high on average, and their differences hardly beat predicting none (1.15 against 1.26 J/m²). The work functions of 41 faces, nearly all of elements, were 0.31 eV off, and 0.11 eV too low on average. Works between other compounds, and the distance, are unchecked. About a fifth of the library was added after this comparison: most of its magnets, ordered alloys and semimetals, every crystal of over 24 atoms, and those with Pr, Nd or a noble gas.", "properties": {"work of separation": {"bar": "missed, with an error in a change of 1.18 J/m², against a bar of 0.45 and 1.44 for predicting no change", "least_change_taken_as_resolved": "1.45 J/m²"}, "contact potential": {"bar": "missed, with an error in a change of 0.41 eV, against a bar of 0.30 and 0.82 for predicting no change", "least_change_taken_as_resolved": "0.45 eV"}}}, "known_limit": "Where our DFT code holds a lanthanide's 4f shell in the core, it uses pslibrary's PAW files with an added f projector. That projector was set by agreement with VASP, so a repeat in VASP isn't wholly independent.", "warnings": ["The 4f electrons of Ho are held in the core, as for a trivalent atom, by pslibrary's PAW files with an added f projector that was set by agreement with VASP.", "Nothing tests how far the two crystals would react in time, or whether this interface could be grown. Other faces, endings or oxygen contents can give very different values."], "caution": "Some of these results are doubtful; see the notes after them.", "substrate": {"formula": "LaCd", "space_group": "Pm-3m", "lattice_lengths_A": [3.905, 3.905, 3.905], "face": "(100)", "cells_in_the_ending": 1, "outer_planes_before_relaxing": "La, Cd at 2.0 Å", "on_the_relaxed_bare_face": "each element's outermost atom lies at a depth of 0.0 Å for La and 1.8 Å for Cd", "bare_work_function_eV": 2.85}, "film": {"formula": "HoAs", "space_group": "Fm-3m", "lattice_lengths_A": [5.763, 5.763, 5.763], "face": "(100)", "cells_in_the_ending": 1, "outer_planes_before_relaxing": "HoAs, HoAs at 2.9 Å", "on_the_relaxed_bare_face": "each element's outermost atom lies at a depth of 0.0 Å for As and 0.2 Å for Ho", "note": "The lattice lengths are the unstrained crystal's, and the bare levels the strained film's.", "bare_work_function_eV": 4.06}, "fit": "9 cells of HoAs(100) on 10 of LaCd(100), with [01-1] along [013], in 152.5 Å² and 132 atoms; the film is strained by +1.0% and +1.0% in the plane and −0.1% along its normal", "values": {"work_of_separation_J_per_m2": 1.5, "shortest_distance_across_A": 2.96, "contact_potential_eV": 1.21}, "standard_errors": {}, "definitions": {"work_of_separation_J_per_m2": "The energy to part the interface into two relaxed slabs, with the film still strained.", "shortest_distance_across_A": "The shortest distance between an atom of the substrate and one of the film.", "contact_potential_eV": "The film's work function less the substrate's, on the bare faces that join."}, "search": ["the learned potential PET-MAD, with D3's dispersion, relaxed 32 placings of 2 pairs of endings, and has a work of separation of 1.45 J/m² for this one", "LaCd ends, before relaxing and in one cell of its face, in La, Cd at 2.0 Å", "HoAs ends, before relaxing and in one cell of its face, in HoAs, HoAs at 2.9 Å", "the potential has no spin, and was given Y in place of Ho"], "other_endings": ["1 more pair of endings gave no result in DFT"], "bonding": "shortest distance across 2.96 Å (As–La, the film's atom first); contacts within 1.17 times their covalent radii and 0.7 Å of both atoms' shortest: As–La 10.5 per nm² at 2.96–3.42 Å, Ho–La 5.2 per nm² at 3.45–3.69 Å", "structure": {"cell_A": [[3.905, 11.716, 0.0], [-11.716, 3.905, 0.0], [0.0, 0.0, 34.56]], "symbols": "Cd La Cd La Cd La Cd La Cd La Cd La Cd La Cd La Cd La Cd La Cd La Cd La Cd La Cd La Cd La Cd La Cd La Cd La Cd La Cd La Cd La Cd La Cd La Cd La Cd La Cd La Cd La Cd La Cd La Cd La Ho As Ho As Ho As Ho As Ho As Ho As Ho As Ho As Ho As Ho As Ho As Ho As Ho As Ho As Ho As Ho As Ho As Ho As Ho As Ho As Ho As Ho As Ho As Ho As Ho As Ho As Ho As Ho As Ho As Ho As Ho As Ho As Ho As Ho As Ho As Ho As", "substrate_atoms": 60, "positions_from_the_learned_potential_A": [[-5.85, 5.85, 6.66], [-7.81, 3.9, 8.48], [-5.85, 5.86, 10.43], [-7.77, 3.83, 12.41], [-5.7, 5.94, 14.11], [-7.55, 4.58, 16.21], [-5.85, 9.75, 6.66], [-7.81, 7.8, 8.48], [-5.85, 9.76, 10.43], [-7.72, 7.86, 12.4], [-5.88, 9.98, 14.38], [-8.49, 8.08, 16.2], [-5.85, 13.66, 6.66], [-7.81, 11.71, 8.48], [-5.85, 13.67, 10.43], [-7.81, 11.73, 12.31], [-5.77, 13.52, 14.12], [-7.8, 11.72, 16.27], [-1.95, 5.85, 6.66], [-3.9, 3.9, 8.48], [-1.95, 5.86, 10.43], [-3.91, 3.91, 12.31], [-2.18, 5.84, 14.41], [-3.92, 3.9, 16.27], [-1.95, 9.75, 6.66], [-3.9, 7.8, 8.48], [-1.95, 9.76, 10.43], [-3.79, 7.95, 12.42], [-1.94, 9.76, 14.79], [-4.34, 7.99, 16.25], [-1.95, 13.66, 6.66], [-3.9, 11.71, 8.48], [-5.85, 1.95, 10.43], [-3.78, 11.61, 12.42], [-5.66, 1.99, 14.37], [-3.72, 12.14, 16.24], [-9.76, 5.85, 6.66], [-7.81, 15.61, 8.48], [-9.76, 5.86, 10.43], [3.82, 11.67, 12.41], [-9.77, 5.86, 14.02], [-7.14, 15.36, 16.21], [-9.76, 9.75, 6.66], [0.0, 3.9, 8.48], [-9.76, 9.76, 10.43], [-0.05, 4.0, 12.42], [1.89, 6.02, 14.1], [-0.29, 3.23, 16.22], [1.96, 9.75, 6.66], [0.0, 7.8, 8.48], [1.96, 9.76, 10.43], [-0.13, 7.9, 12.42], [1.97, 9.55, 14.4], [-0.16, 7.37, 16.25], [-1.95, 1.94, 6.66], [0.0, 11.71, 8.48], [-1.95, 1.95, 10.43], [-0.11, 11.58, 12.42], [-2.1, 1.88, 14.1], [0.44, 11.56, 16.25], [-7.16, 13.66, 27.76], [1.96, 8.45, 27.9], [1.96, 8.45, 24.97], [-7.16, 13.66, 24.94], [-7.16, 13.66, 22.04], [1.96, 8.46, 22.08], [1.95, 8.54, 19.29], [-7.16, 13.63, 18.9], [-9.76, 5.85, 27.76], [-0.65, 0.64, 27.9], [-0.65, 0.64, 24.97], [-9.76, 5.85, 24.94], [-9.76, 5.85, 22.1], [-0.64, 0.66, 22.06], [-0.7, 0.68, 19.28], [-9.76, 5.85, 18.4], [-8.46, 9.76, 27.76], [0.65, 4.55, 27.9], [0.66, 4.55, 24.97], [-8.46, 9.75, 24.94], [-8.46, 9.76, 22.04], [0.67, 4.54, 22.06], [0.68, 4.6, 19.28], [-8.46, 9.8, 18.89], [-3.25, 12.36, 27.76], [-5.85, 11.06, 27.9], [-5.85, 11.05, 24.97], [-3.25, 12.36, 24.94], [-3.26, 12.35, 22.09], [-5.87, 11.06, 22.08], [-5.85, 10.99, 19.29], [-3.28, 12.34, 19.17], [-5.86, 4.55, 27.76], [-8.46, 3.25, 27.9], [-8.46, 3.24, 24.97], [-5.86, 4.55, 24.94], [-5.86, 4.55, 22.04], [-8.48, 3.27, 22.06], [-8.5, 3.2, 19.28], [-5.83, 4.55, 18.9], [-4.56, 8.45, 27.76], [-7.16, 7.15, 27.9], [-7.16, 7.15, 24.97], [-4.55, 8.45, 24.94], [-4.55, 8.45, 22.09], [-7.17, 7.14, 22.06], [-7.11, 7.13, 19.28], [-4.53, 8.44, 19.18], [0.65, 11.06, 27.76], [-1.95, 9.75, 27.9], [-1.95, 9.75, 24.97], [0.65, 11.06, 24.94], [0.64, 11.07, 22.09], [-1.95, 9.76, 22.07], [-1.95, 9.76, 19.23], [0.62, 11.09, 19.17], [-1.95, 3.25, 27.76], [-4.55, 1.94, 27.9], [-4.55, 1.94, 24.97], [-1.95, 3.24, 24.94], [-1.95, 3.25, 22.04], [-4.56, 1.96, 22.08], [-4.63, 1.95, 19.29], [-1.99, 3.25, 18.91], [-0.65, 7.15, 27.76], [-3.25, 5.85, 27.9], [-3.25, 5.85, 24.97], [-0.65, 7.15, 24.94], [-0.64, 7.16, 22.09], [-3.25, 5.85, 22.08], [-3.18, 5.86, 19.29], [-0.63, 7.18, 19.17]], "relaxed_positions_A": [[-5.85, 5.85, 6.66], [-7.81, 3.9, 8.48], [-5.85, 5.86, 10.43], [-7.77, 3.86, 12.39], [-5.76, 5.93, 14.17], [-7.57, 4.51, 16.3], [-5.85, 9.75, 6.66], [-7.81, 7.8, 8.48], [-5.85, 9.76, 10.43], [-7.75, 7.85, 12.39], [-5.93, 9.87, 14.4], [-8.42, 8.05, 16.3], [-5.85, 13.66, 6.66], [-7.81, 11.71, 8.48], [-5.85, 13.67, 10.43], [-7.8, 11.72, 12.36], [-5.77, 13.59, 14.17], [-7.8, 11.72, 16.33], [-1.95, 5.85, 6.66], [-3.9, 3.9, 8.48], [-1.95, 5.86, 10.43], [-3.9, 3.9, 12.36], [-2.07, 5.79, 14.41], [-3.91, 3.9, 16.32], [-1.95, 9.75, 6.66], [-3.9, 7.8, 8.48], [-1.95, 9.76, 10.43], [-3.8, 7.92, 12.43], [-1.94, 9.76, 14.76], [-4.24, 7.95, 16.29], [-1.95, 13.66, 6.66], [-3.9, 11.71, 8.48], [-5.85, 1.95, 10.43], [-3.79, 11.61, 12.44], [-5.75, 2.02, 14.4], [-3.76, 12.05, 16.29], [-9.76, 5.85, 6.66], [-7.81, 15.61, 8.48], [-9.76, 5.86, 10.43], [3.86, 11.67, 12.39], [-9.76, 5.86, 14.14], [-7.2, 15.38, 16.3], [-9.76, 9.75, 6.66], [0.0, 3.9, 8.48], [-9.76, 9.76, 10.43], [-0.03, 3.96, 12.39], [1.89, 5.95, 14.16], [-0.25, 3.3, 16.3], [1.96, 9.75, 6.66], [0.0, 7.8, 8.48], [1.96, 9.76, 10.43], [-0.1, 7.91, 12.44], [2.02, 9.65, 14.41], [-0.13, 7.46, 16.29], [-1.95, 1.94, 6.66], [0.0, 11.71, 8.48], [-1.95, 1.95, 10.43], [-0.09, 11.6, 12.44], [-2.03, 1.88, 14.16], [0.35, 11.58, 16.29], [-7.16, 13.67, 27.75], [1.95, 8.46, 27.89], [1.96, 8.46, 24.95], [-7.16, 13.67, 24.93], [-7.17, 13.66, 22.07], [1.96, 8.47, 22.1], [1.95, 8.53, 19.36], [-7.18, 13.65, 18.99], [-9.76, 5.86, 27.75], [-0.65, 0.65, 27.89], [-0.65, 0.65, 24.95], [-9.76, 5.86, 24.93], [-9.76, 5.86, 22.11], [-0.64, 0.66, 22.08], [-0.73, 0.68, 19.34], [-9.76, 5.86, 18.54], [-8.46, 9.76, 27.75], [0.65, 4.55, 27.89], [0.65, 4.55, 24.95], [-8.46, 9.76, 24.93], [-8.45, 9.76, 22.07], [0.67, 4.54, 22.08], [0.69, 4.63, 19.35], [-8.43, 9.77, 18.99], [-3.25, 12.36, 27.75], [-5.86, 11.06, 27.89], [-5.85, 11.06, 24.95], [-3.25, 12.36, 24.93], [-3.26, 12.35, 22.1], [-5.87, 11.05, 22.1], [-5.85, 10.99, 19.36], [-3.29, 12.33, 19.2], [-5.86, 4.55, 27.75], [-8.46, 3.25, 27.89], [-8.46, 3.25, 24.95], [-5.86, 4.55, 24.93], [-5.86, 4.55, 22.07], [-8.48, 3.26, 22.08], [-8.49, 3.17, 19.35], [-5.84, 4.53, 18.99], [-4.56, 8.46, 27.75], [-7.16, 7.16, 27.89], [-7.16, 7.16, 24.95], [-4.56, 8.46, 24.93], [-4.54, 8.45, 22.1], [-7.17, 7.14, 22.08], [-7.08, 7.12, 19.35], [-4.52, 8.42, 19.2], [0.65, 11.06, 27.75], [-1.95, 9.76, 27.89], [-1.95, 9.76, 24.95], [0.65, 11.06, 24.93], [0.64, 11.07, 22.1], [-1.95, 9.76, 22.09], [-1.95, 9.76, 19.31], [0.62, 11.1, 19.2], [-1.95, 3.25, 27.75], [-4.55, 1.95, 27.89], [-4.55, 1.95, 24.95], [-1.95, 3.25, 24.93], [-1.95, 3.26, 22.07], [-4.56, 1.96, 22.1], [-4.62, 1.94, 19.36], [-1.96, 3.28, 18.99], [-0.65, 7.16, 27.75], [-3.25, 5.86, 27.89], [-3.25, 5.85, 24.95], [-0.65, 7.16, 24.93], [-0.64, 7.17, 22.1], [-3.25, 5.84, 22.1], [-3.18, 5.86, 19.36], [-0.61, 7.19, 19.2]], "largest_force_eV_per_A": 0.035}, "notes_on_the_results": {"warnings": ["HoAs has few states at its Fermi level, which its faces, strain or doping can therefore move, and it's calculated without spin–orbit coupling."]}, "run_times": ["structure search with the learned potential PET-MAD and D3 (132 atoms): 132 s on 16 vCPUs (AMD EPYC).", "r²SCAN+rVV10 relaxation of a slab in our DFT code, 2 runs (72 to 132 atoms): 140 to 752 s each on 16 vCPUs (Intel Xeon).", "r²SCAN+rVV10 single point of a slab in our DFT code (132 atoms): 303 s on 60 vCPUs (AMD EPYC).", "r²SCAN+rVV10 relaxation of a slab in our DFT code, 3 runs (60 to 132 atoms): 266 to 7,540 s each on 16 vCPUs (Intel Xeon).", "r²SCAN+rVV10 single point of a slab in our DFT code (60 atoms): 716 s on 16 vCPUs (Intel Xeon).", "r²SCAN+rVV10 single point of a slab in our DFT code, 2 runs (72 atoms): 232 to 264 s each on 16 vCPUs (AMD EPYC, Intel Xeon).", "r²SCAN+rVV10 single point of a slab in our DFT code (60 atoms): 813 s on 60 vCPUs (Intel Xeon).", "a step, with no result as it stopped with an error, 2 runs: 709 to 888 s each on 60 vCPUs (Intel Xeon)."]}